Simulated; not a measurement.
{"formula": "HoIr", "space_group": "Pm-3m", "property": "relaxed structure and ground state", "method": {"name": "rev-vdW-DF2", "program": "VASP 6.6.1", "in_general": "The crystal is relaxed with density functional theory in VASP, a plane-wave PAW code, using rev-vdW-DF2, a nonlocal van der Waals functional, with spin. DFT starts from a learned potential's guess (PET-MAD or PET-OMat) where that lies near the starting structure, and from the starting structure too where the guess goes far. A few collinear magnetic orders are tried wherever a moment survives, and the relaxation keeps the starting symmetry unless such an order lowers it. All this is at 0 K, for perfectly ordered crystals, without zero-point energy, spin–orbit coupling or a Hubbard U. VASP gives the energies, forces and stresses, and our own optimiser moves the atoms and the cell, with the stress corrected for the finite cutoff.", "caveats": ["Holding 4f in the core can leave false steps in formation energy against La and Lu, which keep it in the valence. We haven't measured them in rev-vdW-DF2. A frozen 4f shell overstates the lanthanides' contraction. In our r²SCAN tests against measured cells, insulators' volumes were typically 2% too large with Pr or Nd and 1 to 2% too small with Dy to Tm, against 0.5% too large with Y, La or Lu.", "Our PAW files hold the 4f electrons of Ho in the core, as those of a trivalent ion, so its 4f moments and levels are left out unless a method treats that shell by name."]}, "notes": ["Ho is calculated as trivalent, with its 4f electrons held in the core, so their moment and levels are left out.", "Holding 4f in the core can leave false steps in formation energy against La and Lu, which keep it in the valence. We haven't measured them in rev-vdW-DF2. A frozen 4f shell overstates the lanthanides' contraction. In our r²SCAN tests against measured cells, insulators' volumes were typically 2% too large with Pr or Nd and 1 to 2% too small with Dy to Tm, against 0.5% too large with Y, La or Lu."], "structure": {"cell": {"a": 3.385}, "sites": [["Ho", "1a", 0, 0, 0], ["Ir", "1b", 0.5, 0.5, 0.5]], "relaxed_in": "rev-vdW-DF2", "starting_structure": "a measured one from the Crystallography Open Database", "before_relaxation": {"space_group": "Pm-3m", "cell": {"a": 3.383}, "sites": [["Ho", "1a", 0, 0, 0], ["Ir", "1b", 0.5, 0.5, 0.5]]}}, "values": {"volume_Å3_per_atom": 19.38, "density_g_per_cm3": 15.3, "formation_energy_eV_per_atom": -0.895, "band_gap_eV": 0.0, "magnetic_order_without_4f_moments": "none"}, "measured": ["Measured at an unlisted temperature: a = 3.383 Å (Acta Crystallographica 18, 837, 1965; COD 2310186). The relaxed volume is 0.2% larger."], "notes_on_the_results": {"notes": ["Relaxed HoIr: space group Pm-3m, 2 atoms in the primitive cell, 19.38 Å³ per atom, 15.30 g/cm³", "Neighbours: Ho has 8 Ir at 2.93 Å and 6 Ho at 3.38 Å. Ir has 8 Ho at 2.93 Å and 6 Ir at 3.38 Å.", "Formation energy: −0.895 eV per atom, from hcp Ho (space group P6_3/mmc) and fcc Ir (space group Fm-3m).", "Magnetism: no moments. No lower state came from starting with parallel or opposed spins. The first, coarse run had moments, which died in the relaxation. Ho's 4f moment is left out, since its 4f electrons are held in the core.", "Band gap (rev-vdW-DF2): none, so it is a metal. The density of states at the Fermi level, averaged over about 0.1 eV, is 0.43 per eV per atom."]}, "run_times": {"this_calculation": ["VASP, rev-vdW-DF2 single point, 8 runs (light settings): from 10 s (2 atoms, 11×11×11 k-mesh) to 50 s (4 atoms, 512 k-points, spin-polarised) on 16 vCPUs, summing to 3.4 min.", "The learned potential PET-OMat, finite-difference Hessian to precondition DFT's relaxation, 3 runs (2 atoms): 7 to 10 s each on 4 vCPUs (AMD EPYC), summing to 25 s.", "VASP, rev-vdW-DF2 relaxation, 3 runs (2 atoms, 3 steps): from 38 s (2,916 k-points) to 88 s (1,372 k-points, spin-polarised) on 16 vCPUs (AMD EPYC), summing to 3.1 min.", "VASP, rev-vdW-DF2 single point with band energies (2 atoms, 1,024 k-points, bands at 118 k-points): 17 s on 16 vCPUs (Intel Xeon).", "Together these used 1.8 vCPU-hours."]}}